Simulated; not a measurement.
{"formula": "Cd2Si2AsP3", "space_group": "C2", "property": "point defect", "of": {"defect": "Ce on Cd's site"}, "method": {"name": "HSE06 supercell at one k-point, with the atoms held where r²SCAN left them after a search in PBEsol, and corrected for its size", "program": "VASP 6.6.1, with our DFT code for the band gap and the permittivities, and pydefect 0.10.1 for the correction", "known_error": "Levels of a 4f shell weren't checked against measurement, but in r²SCAN Eu's lay 1.1 and 2.9 eV nearer the valence band, in two crystals, than an empirical model of spectra puts them."}, "notes": ["Charges from +2 to −4 were calculated, in a supercell of 48 atoms whose images lie 10.5 Å apart. There, at one mean-value k-point, away from Γ, VASP relaxed 33 defect structures with PBEsol, and then, with r²SCAN, the best at each charge that the defect held. A relaxation stops, often at its first step in the second functional, once it is predicted to gain under 4 meV more in the first or 8 meV in the second, and that gain is counted. One that runs out of steps may have up to 50 meV left. The size correction (after Kumagai and Oba) uses a static permittivity of 12.1 to 12.8 by axis.", "VASP then ran HSE06 on five of the defect's structures and on the perfect cell, with the atoms held. Those are the states that were stable in r²SCAN or might become so, with any other spin that lay lowest in PBEsol but that neither of the two could hold, and the hybrid hasn't tested any other charge. The valence-band top is the perfect cell's highest level, moved by r²SCAN's step from its k-point to the true top, and the gap of 1.9 eV is HSE06's by our DFT code.", "Where Ce has a partly filled d or f shell, its levels are less sure, since its structures and spins come from semilocal functionals, and a hybrid too can misplace such a shell. Spin–orbit coupling is left out, though it is strong in the f shell of Ce.", "Each charge's spin was chosen at a k-point that splits degenerate levels, and in PBEsol unless another came close there, so a higher one may be the true one. Only the nearest neighbours are listed, so longer bonds may be left out.", "The remaining notes are on the crystal's structure and ground state.", "The gap in r²SCAN is typically 20 to 30% too narrow, by our tests."], "values": {"host_band_gap_eV": 1.91, "stable_charges": [1, 0], "transition_levels": [{"charges": "+1/0", "above_valence_band_eV": 1.85, "below_conduction_band_eV": 0.06}]}, "structure": {"cell": {"a": 12.007, "b": 5.73, "c": 5.77, "beta": 118.15}, "sites": [["Cd", "4c", 0.1289, 0, 0.8713], ["Si", "4c", 0.1271, 0.4871, 0.3822], ["As", "2a", 0, 0.7016, 0], ["P", "2b", 0, 0.2861, 0.5], ["P", "4c", 0.2497, 0.2394, 0.2969]], "relaxed_in": "r²SCAN", "starting_structure": "a calculated one from the Open Quantum Materials Database"}, "ground_state": {"method": "r²SCAN", "program": "our DFT code", "energy_above_hull_meV_per_atom": 3, "magnetic_order": "none"}, "notes_on_the_results": {"notes": ["As the Fermi level rises through the gap, the defect's charge goes from +1 to 0. (+1/0) lies 1.85 eV above the valence-band top and 0.06 eV below the conduction-band bottom. No negative state was found to be stable in the gap (though the crossing (0/−1) lies only 0.09 eV inside the conduction band).", "Counting from the valence-band top, the study from r²SCAN's energies, in the same gap, has (+1/0) at 1.89 eV.", "At a charge of +1, with one unpaired electron and 98% of the atoms' spin on one Ce, it has 3 P at 2.76 Å and 1 As at 3.07 Å, where Cd had 3 P at 2.57 Å and 1 As at 2.64 Å, and lies 0.7 Å off the site. At a charge of 0, with two unpaired electrons and 87% of the atoms' spin on one Ce, it has 3 P at 2.77 to 2.84 Å, 2 As at 3.02 to 3.42 Å and 1 Si at 3.29 Å, where Cd had 3 P at 2.57 Å and 1 As at 2.64 Å, and lies 0.8 Å off the site."]}, "run_times": {"this_property": ["Our DFT code, r²SCAN single point (8 atoms, 60 k-points): 8 s on 4 vCPUs (AMD EPYC).", "Our DFT code, HSE06 single point with band energies (8 atoms, 60 k-points, bands at 5 k-points): 96 s on 16 vCPUs (AMD EPYC).", "Our DFT code, r²SCAN single point with band energies (8 atoms, 5×5×5 k-mesh, bands at 4 k-points): 11 s on 4 vCPUs (AMD EPYC).", "Our DFT code, r²SCAN DFPT Γ-point phonons, permittivity and Born charges with their ground state (8 atoms, 96 k-points, further k-points of its own for the field's response): 45 s on 16 vCPUs (AMD EPYC).", "pydefect, finite-size charge corrections, 39 runs: 2 to 3 s each on 4 vCPUs, summing to 84 s.", "Its runs, timed or not, include those on the perfect crystal, and the semilocal search for the defect's structures."]}}